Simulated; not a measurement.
{"step": "HCOOH* → HCO* + OH*", "covered_by": "F*, 12 in the cell, or 11.6 a nm²", "face": "Ir(111)", "about": "Part of a network of reactions for the thermal atomic layer deposition of Ir on itself. The slab was cut from the crystal at rev-vdW-DF2's lattice (a = 3.859 Å), and is 11.1 Å thick, with its lowest 67% of atoms held. In rev-vdW-DF2's tests of this slab with Cl, CO and an adatom, a finer k-mesh than the energies' moved an energy of adsorption by up to 0.02 eV (1.0%), a wider cell (where the site was the same) by 0.05 eV (2.3%), and more held layers by 0.06 eV (2.9%), where the percentages are of those energies' mean size.", "method": "Plane-wave PAW DFT in our DFT code. rev-vdW-DF2 made the structures and vibrations, from starts that learned potentials proposed, and r²SCAN+rVV10, optB88-vdW and RPBE are single points on those structures. optB88-vdW is close kin to rev-vdW-DF2, so their agreement shows little. RPBE has no dispersion, so it binds large fragments too weakly, to the slab and to each other. A star marks what is adsorbed. Energies are electronic, with no zero-point energy unless they say so. PET-MAD ran with D3 dispersion. The slab is Ir96, with its lowest 64 atoms held, in a cell of 1.03 nm² by 27.5 Å, with a dipole correction. Its k-mesh is 2×2 shifted for structures and 3×3 shifted for energies, which are extrapolated from a Gaussian smearing of 0.2 eV. Each energy had a search for lower electronic states. rev-vdW-DF2's also tested for a magnet, and the other methods have spin only where it found one. In a bond or a structure the slab's atoms are marked (s) and the layer's (l), and z is from the slab's highest atom under the layer alone. Atoms count as bonded within 1.22 times the sum of their covalent radii plus 0.1 Å, and hollows of different stacking aren't told apart. Wavenumbers are with the slab held still, so by the reduced mass the stretch of a bond to one of its atoms is too low, by up to about half where that atom is much the lighter. The layer is held still too, so the stretch of a heavy atom's bond to one of its light atoms can be several times too low. The layer's copies are spectators, and whatever the equation names is added to them. Every structure has that same count, which stay whole on the slab but are arranged anew, and its energy is taken against the layer alone, as its own search arranged it, which needn't be the lowest way. What is added can squeeze the spectators into the rest of a small cell, which can cost more than on a wide face at this coverage. Only a metal atom that is added, bare or in a complex, may bond to spectators, and not if one of its ligands is their like. Any other bond to one counts as another species, and so as another step. Whether such a layer would form, or last at a process's temperature, isn't tested here. Each reactant and product is at its lowest found, in a cell of its own with the whole layer.", "the_layer_alone_in_rev-vdW-DF2": {"copies_by_their_bonds": {"F to 1 Ir": 12}}, "search": "The learned potential PET-MAD began 18 scans and 40 guesses with the bonds half made, tried tops in 64 further arrangements of the spectators, and refined the lowest. DFT tried 3 of its lowest paths, and a lower one may exist. Moves between sites, of the spectators too, are taken to be faster than the step.", "known_errors": ["Against 15 barriers of small molecules on Ru, Rh, Ir and NiAl, derived from measurements (three are those of functionals that match molecular beams, one of them RPBE), the mean absolute error was 0.41 eV (46% of the mean size) in rev-vdW-DF2, 0.50 (55%) in r²SCAN+rVV10, 0.35 (39%) in optB88-vdW and 0.16 (18%) in RPBE. On average rev-vdW-DF2 put the 7 from the gas 0.56 eV (77%) too low, the 5 splittings on the surface 0.29 eV (31%) too low and the 3 recombinations 0.28 eV (22%) too high. In rev-vdW-DF2, 29 differences between them of over 0.2 eV (0.87 on average) were 58% off, and 86% had the right sign. So rev-vdW-DF2 missed our pass mark (0.2 eV and 25%, with differences under 50% off and 85% right in sign). RPBE met it. Trends between faces are barely tested. No measured case had a halogen, a precursor or a large ligand, or was on Mo or a silicide.", "That check is of clean faces. Among spectators only two values were checked, water's binding among O on Ru and CO's barrier to burning among O on Rh (with 0.44 of a layer, against the measured 0.5), and the mean absolute error was 0.18 eV (20% of the mean size) in rev-vdW-DF2, 0.33 (37%) in r²SCAN+rVV10, 0.18 (21%) in optB88-vdW and 0.27 (30%) in RPBE. These are too few for a pass.", "A lower arrangement may exist. A fragment that is no step's reactant has seldom had such a start.", "Of 161 random states and tops on covered faces, a search twice as long from another seed found one lower by over 0.1 eV for 29 (18%), by 1.12 eV at most, and only a higher one for 25. It found one for 1 of the 2 that had none.", "In 14 random cases with no spin in the narrower cells, VASP's r²SCAN+rVV10 gave the saddles' heights over their two ends within 0.008 eV of this program's on average (1.0% of their mean size), and 0.04 eV at worst."], "outcome": "The top is a saddle that was converged on DFT's forces, with a negative curvature along its mode. DFT relaxations from its two sides gave the structures before and after it. Those could stop at 0.05 eV/Å, so either may be a shelf and no true minimum.", "top_above_the_reactants_eV": {"covered": {"rev-vdW-DF2": 0.65, "r²SCAN+rVV10": 0.68, "optB88-vdW": 0.72, "RPBE": 1.04, "range": "0.39 eV, 50% of their mean size (0.07 eV without RPBE)"}, "clean": {"rev-vdW-DF2": 0.39, "r²SCAN+rVV10": 0.32, "optB88-vdW": 0.39, "RPBE": 0.68}}, "top_above_the_free_molecule_eV": {"covered": {"rev-vdW-DF2": -1.05, "r²SCAN+rVV10": -1.38, "optB88-vdW": -1.08, "RPBE": 0.23, "range": "1.61 eV, 172% of their mean size (0.33 eV without RPBE)", "signs": "differ, but only by RPBE's"}, "clean": {"rev-vdW-DF2": -0.35, "r²SCAN+rVV10": -0.65, "optB88-vdW": -0.37, "RPBE": 0.62}}, "top_above_the_products_eV": {"covered": {"rev-vdW-DF2": 0.35, "r²SCAN+rVV10": 0.39, "optB88-vdW": 0.36, "RPBE": 0.41, "range": "0.06 eV, 16% of their mean size (0.04 eV without RPBE)"}, "clean": {"rev-vdW-DF2": 0.27, "r²SCAN+rVV10": 0.32, "optB88-vdW": 0.27, "RPBE": 0.3}}, "reaction_energy_eV": {"covered": {"rev-vdW-DF2": 0.31, "r²SCAN+rVV10": 0.28, "optB88-vdW": 0.35, "RPBE": 0.63, "range": "0.35 eV, 89% of their mean size (0.07 eV without RPBE)", "signs": "agree"}, "clean": {"rev-vdW-DF2": 0.11, "r²SCAN+rVV10": 0.0, "optB88-vdW": 0.12, "RPBE": 0.38}}, "rise_of_the_top_from_the_clean_face_eV": {"rev-vdW-DF2": -0.7, "r²SCAN+rVV10": -0.74, "optB88-vdW": -0.72, "RPBE": -0.39, "range": "0.35 eV, 55% of their mean size (0.04 eV without RPBE)", "signs": "agree"}, "rates": {"about": "By transition-state theory, at kT/h over the highest in free energy of the top and the two sides, with no tunnelling, diffusion or count of equivalent paths. Where two fragments meet, a constant is per site, and is to be multiplied by both coverages. The adsorbate's atoms vibrate harmonically on a rigid slab, with imaginary modes and those under 50 cm⁻¹ raised to that, which understates the entropy of what is loosely bound. They leave out the layer's own vibrations and the entropy of its arrangements.", "°C": [200, 300, 400], "forward": {"rev-vdW-DF2_zero_point_change_to_the_top_eV": -0.08, "rev-vdW-DF2_prefactor_over_the_top_at_300_°C_per_s": "1.0e+12", "log10_rate_constant_per_s": {"rev-vdW-DF2": [5.9, 7.0, 7.8], "r²SCAN+rVV10": [5.6, 6.8, 7.6], "optB88-vdW": [5.2, 6.4, 7.3], "RPBE": [1.8, 3.6, 4.9], "range": [4.1, 3.4, 2.9], "range_without_RPBE": [0.7, 0.6, 0.5]}}, "backward": {"rev-vdW-DF2_zero_point_change_to_the_top_eV": -0.01, "rev-vdW-DF2_prefactor_over_the_top_at_300_°C_per_s": "5.7e+12", "log10_rate_constant_per_s": {"rev-vdW-DF2": [9.2, 9.8, 10.3], "r²SCAN+rVV10": [8.7, 9.4, 9.9], "optB88-vdW": [9.0, 9.7, 10.2], "RPBE": [8.5, 9.3, 9.8], "range": [0.7, 0.5, 0.5], "range_without_RPBE": [0.5, 0.4, 0.4]}}, "from_the_gas": {"about": "Of an ideal gas that is trapped at every collision, and then either leaves or takes this step, on 15 sites a nm². It assumes a free way to where the path begins, which may be a ready hole in the layer, so the real chance may be orders of magnitude lower.", "collisions_per_site_and_s_at_10_Pa": [12000.0, 11000.0, 10000.0], "log10_chance_per_collision_if_the_way_in_is_free": {"rev-vdW-DF2": [0.0, 0.0, 0.0], "r²SCAN+rVV10": [0.0, 0.0, 0.0], "optB88-vdW": [0.0, 0.0, 0.0], "RPBE": [-7.7, -7.2, -6.8], "range": [7.7, 7.2, 6.8], "range_without_RPBE": [0.0, 0.0, 0.0]}}}, "in_rev-vdW-DF2": {"apart": {"HCOOH*": "O to 1 Ir", "HCO*": "C to 1 Ir; O to 1 Ir", "OH*": "O to 2 Ir"}, "along_the_path": {"before": {"eV_against_the_top_on_the_structures_mesh": -0.3, "parting_C2–O4_Å": 1.46, "bonded": "O to 1 Ir (×2); C to 1 Ir"}, "top": {"eV_against_the_top_on_the_structures_mesh": 0.0, "parting_C2–O4_Å": 1.99, "bonded": "O to 1 Ir (×2); C to 1 Ir"}, "after": {"eV_against_the_top_on_the_structures_mesh": -0.21, "parting_C2–O4_Å": 2.6, "bonded": "O to 1 Ir (×2); C to 1 Ir"}}, "at_the_top": {"bonds_to_the_slab_Å": {"O1–Ir(s)": [2.09], "C2–Ir(s)": [2.06], "O4–Ir(s)": [1.98]}, "own_bonds_Å": {"O1–C2": 1.27, "C2–H3": 1.1, "O4–H5": 0.99}, "bader_charge_e": -0.26, "bader_charges_e": {"O1": -0.96, "C2": 0.77, "H3": 0.17, "O4": -0.86, "H5": 0.62}, "work_function_eV": {"the_layer_alone": 8.29, "with_it": 7.82}, "wavenumbers_cm-1": "301i 168 240 250 392 402 508 547 609 886 1031 1124 1301 2967 3346", "to_the_nearest_spectators_Å": ["H5–F(l) 1.87", "H5–F(l) 2.11", "O4–F(l) 2.83"], "structure_Å": "O1 0.00 0.00 1.97; C2 -1.22 0.35 1.92; H3 -1.86 0.32 2.82; O4 -0.87 2.31 1.94; H5 -1.65 2.82 2.29; Ir(s) 0.61 0.14 -0.02; Ir(s) -2.04 0.18 0.04; Ir(s) -0.75 2.54 -0.03; F(l) -3.46 2.53 1.91; F(l) -2.09 4.85 1.89; F(l) 1.96 2.49 1.89"}}, "doubts": ["The barrier to getting through the layer from the gas has no estimate here, and may be what limits this step."], "run_times": ["a search for a fragment's layers with the learned potential PET-MAD (118 atoms): 2,085 s on 16 vCPUs (AMD EPYC).", "anneals by molecular dynamics, and relaxations with a learned potential, and not DFT (108 atoms): 127 s on one shared H100.", "relaxations with a learned potential, and not DFT (108 atoms): 1 s on one shared H100.", "rev-vdW-DF2 relaxation of a slab in our DFT code, 4 runs (108 atoms): 71 to 156 s each on 16 vCPUs (AMD EPYC).", "rev-vdW-DF2 single point on a slab in our DFT code, with a search for lower electronic states, 3 runs (108 to 113 atoms): 63 to 697 s each on 16 vCPUs (AMD EPYC).", "a search for a fragment's poses with the learned potential PET-MAD (101 atoms): 772 s on 16 vCPUs (AMD EPYC).", "a search for a step's saddles with the learned potential PET-MAD, 2 runs (101 to 113 atoms): 1,410 to 3,022 s each on 16 vCPUs (AMD EPYC, Intel Xeon).", "a search for a fragment's poses among spectators with the learned potential PET-MAD (113 atoms): 661 s on 16 vCPUs (Intel Xeon).", "rev-vdW-DF2 search for a saddle and its ends in our DFT code, with the learned potential PET-MAD choosing the steps (113 atoms): 1,359 s on 16 vCPUs (Intel Xeon).", "r²SCAN+rVV10 single point on a slab in our DFT code, with a search for lower electronic states, 2 runs (108 to 113 atoms): 305 to 409 s each on 16 vCPUs (AMD EPYC, Intel Xeon).", "optB88-vdW single point on a slab in our DFT code, with a search for lower electronic states, 2 runs (108 to 113 atoms): 67 to 122 s each on 16 vCPUs (AMD EPYC, Intel Xeon).", "RPBE single point on a slab in our DFT code, with a search for lower electronic states, 2 runs (108 to 113 atoms): 52 to 73 s each on 16 vCPUs (AMD EPYC).", "rev-vdW-DF2 force constants of an adsorbate by finite differences in our DFT code (113 atoms): 2,409 s on 16 vCPUs (Intel Xeon)."]}